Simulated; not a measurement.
{"formula": "Ca2(SO4)(OH)2", "space_group": "C2/c", "property": "spin–orbit splittings at the band edges", "method": {"name": "r²SCAN with spin–orbit coupling", "program": "dft", "known_error": "In our tests on 11 semiconductors with no atom heavier than tellurium, r²SCAN's split-off energies were typically 5% under the measured ones (in Carrier and Wei, arXiv:cond-mat/0403409), while its gaps are usually too narrow, and its spin splittings have had only one test against measurement (Sakano et al., arXiv:1205.3005)."}, "notes": ["The bands, and so the gap, were made self-consistent with spin–orbit coupling, with no atom moved.", "The crystal has an inversion, which with time reversal keeps every level twofold, so no band's spins are split.", "Coordinates of k are in the reciprocal axes of the conventional cell.", "The remaining notes are on the crystal's structure and ground state.", "The gap in r²SCAN is typically 20 to 30% too narrow, by our tests."], "values": {"r²SCAN_gap_without_the_coupling_eV": 5.88, "r²SCAN_gap_with_the_coupling_eV": 5.88, "valence_top_at": "zone-boundary point k = (0.5, 0.5, −0.5)", "conduction_bottom_at": "Γ", "valence_spin_splitting_meV": 0, "valence_spin_splitting_coefficient_α_eV_Å": 0, "conduction_spin_splitting_meV": 0, "conduction_spin_splitting_coefficient_α_eV_Å": 0}, "structure": {"cell": {"a": 11.504, "b": 8.101, "c": 6.676, "beta": 117.57}, "sites": [["Ca", "8f", 0.2482, 0.0959, 0.3168], ["H", "8f", 0.086, 0.3621, 0.1895], ["S", "4e", 0, 0.813, 0.25], ["O", "8f", 0.0495, 0.2894, 0.6239], ["O", "8f", 0.1084, 0.0795, 0.9109], ["O", "8f", 0.1773, 0.3671, 0.3005]], "relaxed_in": "r²SCAN", "starting_structure": "a calculated one from the Open Quantum Materials Database"}, "ground_state": {"method": "r²SCAN", "program": "dft", "energy_above_hull_meV_per_atom": 10, "magnetic_order": "none"}, "notes_on_the_results": {"notes": ["Without the coupling, neither edge is a threefold level that lies clear of the other bands, so no split-off energy is given."]}, "run_times": {"this_property": ["r²SCAN+SOC single point with band energies (22 atoms, 36 k-points, with a search for the band edges over many further k-points): 18 s on 16 vCPUs (Intel Xeon)."]}}